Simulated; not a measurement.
{"material": "amorphous Si₇₆N₂₄ at 2.463 g/cm³", "nominal_atomic_percent": {"N": 24.0, "Si": 76.0}, "how_its_cells_were_made": "Learned potentials (NEPs) cooled 6 melts of about 100 atoms (starting temperature 2700 to 3400 K) at 4.8 to 21 K/ps, at the stated density. Of several coolings of each, the amorphous one of lowest energy was annealed by the learned potential PET-MAD. The amorphous ones were 6 from NEP89. VASP, in r²SCAN+rVV10 without spin, then relaxed each glass's atoms at 0 K. Springs hindered gas molecules from forming while it was hot. The density is an input. So fast a quench leaves far more dangling bonds than a real film has, and the composition may really crystallise or unmix.", "cell": "Number 6 of 6. One cell's values scatter about the glass's.", "atoms_in_the_cell": {"N": 24, "Si": 76}, "structure": {"method": "A learned potential's quench, last relaxed in r²SCAN+rVV10 by our DFT code.", "cubic_cell_side_angstrom": 11.854, "positions_angstrom": {"N": [[8.53, 6.46, 4.84], [0.56, 9.8, 10.97], [10.87, 2.68, 11.79], [2.46, 8.06, 0.97], [8.64, 3.96, 10.56], [9.01, 6.76, 9.23], [8.2, 9.63, 8.06], [0.15, 0.31, 0.83], [9.18, 0.45, 8.64], [8.96, 6.3, 0.19], [11.13, 4.98, 1.48], [10.75, 2.94, 8.95], [0.61, 6.98, 2.88], [0.68, 4.42, 3.87], [9.72, 3.55, 6.41], [11.81, 7.36, 0.18], [9.93, 7.89, 6.92], [7.14, 7.11, 7.23], [10.95, 5.26, 10.51], [2.64, 10.98, 0.86], [11.61, 0.57, 10.01], [10.84, 10.06, 8.64], [0.44, 9.63, 1.93], [11.67, 7.56, 9.07]], "Si": [[7.56, 0.56, 11.24], [7.86, 7.13, 1.27], [5.27, 7.33, 4.17], [10.18, 2.28, 5.24], [10.7, 6.05, 0.2], [2.7, 4.59, 1.31], [8.83, 1.39, 3.48], [0.55, 11.21, 4.99], [3.79, 5.54, 4.76], [7.48, 0.67, 8.96], [0.65, 8.05, 10.56], [11.33, 8.64, 7.75], [3.4, 6.67, 0.34], [0.83, 8.02, 1.56], [5.71, 6.51, 8.05], [2.73, 4.9, 8.69], [10.75, 1.24, 8.64], [3.56, 0.62, 1.07], [7.98, 3.75, 6.67], [4.9, 9.88, 9.28], [3.5, 9.47, 1.03], [1.18, 4.23, 7.11], [11.29, 10.44, 3.12], [5.7, 7.24, 0.24], [3.05, 9.39, 6.83], [6.04, 5.86, 10.25], [4.44, 4.89, 6.93], [10.81, 0.33, 6.38], [5.33, 9.51, 11.49], [6.24, 11.05, 5.8], [2.91, 10.87, 8.66], [7.42, 5.89, 6.04], [2.08, 2.19, 6.6], [6.69, 10.56, 8.02], [10.44, 0.2, 1.72], [10.81, 4.13, 7.66], [3.43, 2.98, 9.92], [10.64, 6.15, 9.04], [0.7, 5.31, 2.4], [0.28, 7.27, 4.6], [10.59, 3.32, 1.59], [9.51, 10.8, 7.82], [8.43, 9.32, 1.52], [0.96, 10.67, 0.64], [5.77, 11.63, 0.6], [3.79, 1.56, 3.3], [2.66, 6.9, 9.98], [6.61, 4.24, 3.13], [11.15, 10.72, 10.22], [4.23, 3.93, 3.03], [1.75, 1.3, 4.44], [3.19, 1.25, 8.34], [9.29, 10.91, 11.84], [6.63, 10.49, 2.43], [0.22, 1.49, 11.43], [8.21, 3.07, 1.9], [7.95, 11.18, 4.23], [0.98, 9.09, 5.93], [9.84, 7.57, 5.17], [8.3, 5.73, 10.5], [3.98, 7.98, 8.4], [9.38, 9.39, 3.73], [7.11, 2.69, 4.78], [4.71, 9.28, 2.97], [7.35, 6.43, 3.5], [5.33, 1.23, 5.05], [8.5, 7.88, 7.95], [1.45, 5.36, 5.14], [5.67, 3.56, 10.32], [4.67, 2.52, 6.86], [7.6, 2.88, 11.51], [0.02, 2.82, 3.7], [10.33, 3.64, 10.46], [4.75, 9.38, 5.25], [6.58, 2.74, 8.29], [2.37, 2.48, 0.03]]}}, "density": {"method": "It's an input.", "g_per_cm3": 2.46}, "pressure": {"method": "The static pressure at that density, in r²SCAN+rVV10 by our DFT code.", "known_error": "It was within 1.5 GPa of VASP's in 19 films. It depends on the quench, and isn't a prediction of a deposited film's stress.", "gpa": 0.4}, "thermal_conductivity": {"method": "Calculated by the harmonic theory of Allen and Feldman, in r²SCAN+rVV10 without spin, by our plane-wave PAW DFT code. That relaxed the cell's atoms again at its volume, to 0.003 eV/Å, and found its force constants by perturbation theory, at 500 eV and the k-point (¼, ¼, ¼). They were interpolated to 4×4×4 wavevectors. The long-ranged forces of the Born charges are left out in this cell, where the filled and empty levels at that k-point, which may be a defect's, lie within 0.5 eV, and the levels there are smeared by 0.05 eV. A mode's diffusivity sums its couplings to the others by the heat flux, and we gave that sum's delta function a Gaussian's standard deviation of 1.3 meV, which is four spacings of the lower half of the modes. The modes have Bose–Einstein statistics, and the structure is frozen at every temperature. Anharmonicity, the long free paths of sound waves, any electrons' heat and a film's interfaces are left out.", "known_error": "It failed its check, and can read far too low. For 17 films of silicon nitride, silicon and carbon at room temperature, it gave a median 0.7 of the measured value, and 0.4 to 1.0 for eight in ten. It told them apart no better than one constant does. Hydrogenated silicon came out at a third of the measured value, and a bulk diamond-like carbon at under a tenth. Three carbon films read 0.8 to 1.5 at room temperature, and 0.4 to 0.9 at 100 K.", "cautions": ["Some of these results are doubtful; see the notes after them."], "at_300_k_w_per_m_k": 0.845, "along_x_y_and_z_at_300_k_w_per_m_k": [0.732, 0.943, 0.861], "by_temperature_w_per_m_k": {"100 K": 0.442, "150 K": 0.62, "200 K": 0.73, "250 K": 0.8, "300 K": 0.845, "400 K": 0.898, "500 K": 0.925, "600 K": 0.941}, "notes_on_the_results": {"cautions": ["In this cell, halving or doubling the Gaussian changes the value at 100 K by 15%."]}}, "run_times": ["r²SCAN+rVV10 relaxation, perturbation theory and Allen–Feldman sums in our DFT code (100 atoms): 569 s on 16 vCPUs (AMD EPYC)."]}